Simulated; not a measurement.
{"material": "amorphous C₃₈Si₃₇H₂₅ at 1.793 g/cm³", "nominal_atomic_percent": {"C": 38.0, "H": 25.0, "Si": 37.0}, "how_its_cells_were_made": "Learned potentials (NEPs) cooled 6 melts of about 120 atoms (starting temperature 3200 to 3600 K) at 7 to 7.9 K/ps, at the stated density. Of several coolings of each, the amorphous one of lowest energy was annealed by the learned potential PET-MAD. The amorphous ones were 6 from the NEP fitted to PBEsol. VASP, in r²SCAN+rVV10 without spin, then relaxed each glass's atoms at 0 K. Springs hindered gas molecules from forming while it was hot. The density is an input. So fast a quench leaves far more dangling bonds than a real film has, and the composition may really crystallise or unmix.", "cell": "Number 3 of 6. One cell's values scatter about the glass's.", "atoms_in_the_cell": {"C": 46, "H": 30, "Si": 44}, "structure": {"method": "A learned potential's quench, last relaxed in r²SCAN+rVV10 by our DFT code.", "cubic_cell_side_angstrom": 11.898, "positions_angstrom": {"C": [[3.39, 1.33, 5.19], [0.54, 10.85, 8.35], [10.89, 6.13, 5.8], [0.27, 4.74, 3.53], [8.57, 0.77, 4.68], [0.32, 9.19, 1.09], [10.54, 11.21, 2.51], [2.9, 0.64, 8.28], [10.41, 7.03, 2.62], [2.04, 4.28, 0.92], [2.72, 2.19, 10.86], [1.75, 11.26, 2.63], [10.65, 11.0, 5.84], [1.72, 6.87, 2.64], [9.6, 9.6, 8.75], [2.07, 6.8, 5.7], [1.62, 11.03, 5.71], [3.18, 4.42, 4.12], [10.24, 6.63, 8.77], [9.41, 8.84, 0.78], [3.51, 9.62, 6.93], [10.81, 11.15, 10.97], [7.66, 10.65, 6.57], [1.69, 11.27, 11.14], [3.32, 9.1, 0.95], [8.88, 9.58, 3.85], [3.63, 4.32, 6.77], [0.83, 4.7, 9.56], [7.85, 5.32, 6.75], [0.16, 1.66, 9.6], [8.13, 7.96, 6.59], [5.07, 6.83, 5.66], [9.57, 0.64, 8.11], [0.26, 1.72, 6.79], [0.19, 8.37, 10.05], [0.03, 6.11, 0.32], [0.29, 1.53, 0.88], [3.14, 2.02, 2.14], [3.32, 8.99, 3.98], [1.02, 5.58, 8.23], [0.21, 8.89, 4.22], [9.56, 7.84, 11.74], [10.47, 3.8, 7.95], [0.8, 3.11, 6.13], [0.53, 1.38, 3.94], [0.26, 8.52, 7.16]], "H": [[4.15, 9.7, 3.85], [3.32, 8.55, 11.9], [4.42, 11.89, 10.61], [7.68, 7.49, 2.48], [9.18, 1.64, 4.42], [6.9, 9.16, 8.86], [4.21, 3.94, 7.62], [9.37, 5.01, 0.9], [9.35, 4.85, 3.81], [4.43, 7.0, 2.35], [10.42, 3.05, 4.68], [4.44, 1.56, 4.94], [3.65, 2.76, 10.87], [6.19, 6.89, 8.17], [4.03, 1.47, 1.81], [6.39, 9.04, 4.69], [9.47, 3.92, 7.53], [2.44, 6.45, 11.02], [6.72, 11.2, 6.64], [7.64, 4.53, 7.48], [4.13, 9.42, 7.81], [3.47, 6.72, 8.13], [10.01, 4.43, 10.65], [11.39, 2.28, 0.94], [7.96, 4.83, 5.77], [4.28, 9.62, 1.01], [5.8, 4.23, 5.01], [7.53, 1.11, 4.68], [4.79, 4.29, 1.84], [7.71, 11.65, 2.22]], "Si": [[10.57, 5.68, 3.97], [0.2, 0.34, 5.55], [10.65, 10.04, 4.22], [7.73, 9.26, 5.29], [1.91, 10.33, 0.97], [11.04, 9.99, 7.44], [11.78, 4.66, 6.87], [1.97, 2.42, 0.72], [0.5, 10.24, 10.08], [2.62, 5.84, 7.27], [4.61, 5.09, 5.31], [1.1, 0.73, 8.2], [11.89, 3.08, 4.41], [3.17, 11.75, 6.53], [0.92, 5.37, 1.87], [0.24, 7.87, 11.75], [1.89, 5.75, 4.16], [6.58, 6.76, 6.73], [0.19, 8.0, 2.63], [7.98, 9.33, 7.84], [0.34, 7.57, 5.64], [10.73, 4.87, 9.43], [1.47, 5.33, 11.28], [2.7, 3.16, 5.66], [8.96, 8.25, 2.55], [3.26, 7.92, 2.43], [10.1, 8.13, 9.87], [1.46, 2.9, 9.68], [2.39, 1.0, 3.53], [0.14, 0.41, 2.43], [1.64, 9.83, 7.17], [8.78, 11.41, 3.23], [9.74, 11.32, 9.42], [0.19, 0.61, 11.17], [9.33, 6.53, 6.97], [3.67, 8.04, 5.59], [1.77, 10.05, 4.13], [3.06, 0.42, 10.15], [9.06, 11.86, 6.36], [3.46, 3.87, 2.33], [10.82, 1.98, 8.15], [10.14, 6.28, 0.87], [0.15, 7.26, 8.5], [10.61, 10.27, 0.81]]}}, "density": {"method": "It's an input.", "g_per_cm3": 1.79}, "pressure": {"method": "The static pressure at that density, in r²SCAN+rVV10 by our DFT code.", "known_error": "It was within 1.5 GPa of VASP's in 19 films. It depends on the quench, and isn't a prediction of a deposited film's stress.", "gpa": -3.6}, "thermal_conductivity": {"method": "Calculated by the harmonic theory of Allen and Feldman, in r²SCAN+rVV10 without spin, by our plane-wave PAW DFT code. That relaxed the cell's atoms again at its volume, to 0.003 eV/Å, and found its force constants by perturbation theory, at 500 eV and the k-point (¼, ¼, ¼). They were interpolated to 4×4×4 wavevectors. The long-ranged forces of the Born charges are left out in this cell, and the levels there are smeared by 0.05 eV. A mode's diffusivity sums its couplings to the others by the heat flux, and we gave that sum's delta function a Gaussian's standard deviation of 1.8 meV, which is four spacings of the lower half of the modes. The modes have Bose–Einstein statistics, and the structure is frozen at every temperature. Anharmonicity, the long free paths of sound waves, any electrons' heat and a film's interfaces are left out.", "known_error": "It failed its check, and can read far too low. For 17 films of silicon nitride, silicon and carbon at room temperature, it gave a median 0.7 of the measured value, and 0.4 to 1.0 for eight in ten. It told them apart no better than one constant does. Hydrogenated silicon came out at a third of the measured value, and a bulk diamond-like carbon at under a tenth. Three carbon films read 0.8 to 1.5 at room temperature, and 0.4 to 0.9 at 100 K.", "cautions": ["Some of these results are doubtful; see the notes after them."], "at_300_k_w_per_m_k": 0.666, "along_x_y_and_z_at_300_k_w_per_m_k": [0.214, 0.832, 0.953], "by_temperature_w_per_m_k": {"100 K": 0.296, "150 K": 0.435, "200 K": 0.538, "250 K": 0.612, "300 K": 0.666, "400 K": 0.737, "500 K": 0.778, "600 K": 0.804}, "notes_on_the_results": {"cautions": ["In this cell, halving or doubling the Gaussian changes the value at 100 K by 22%.", "Its response to a field was very uneven, or off by over 10% by the program's estimate, so it was run again without the field."]}}, "notes_on_the_results": {"remarks": ["The cells that count have small voids, as 4% of their volume lies over 2.5 Å from any atom."]}, "run_times": ["r²SCAN+rVV10 relaxation, perturbation theory with a field and Allen–Feldman sums in our DFT code (120 atoms): 1,845 s on 16 vCPUs (AMD EPYC).", "r²SCAN+rVV10 relaxation, perturbation theory and Allen–Feldman sums in our DFT code (120 atoms): 1,352 s on 16 vCPUs (AMD EPYC)."]}